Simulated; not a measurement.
{"formula": "Y2Fe2C3", "space_group": "C2/m", "property": "altermagnetism and spin splitting", "method": {"name": "r²SCAN", "program": "dft", "known_error": "Its classing of a given order agreed with a second analysis for all 137 antiferromagnets in our tests, so it is as sure as the calculated order and structure."}, "notes": ["In the calculated order, spins are opposed in half of the Fe–Fe pairs at 2.61 Å and in all at 3.45 Å. The real crystal's pattern can be another.", "The remaining notes are on the crystal's structure and ground state.", "r²SCAN puts the magnetic metals Cr, Fe and Co too low in energy beside many of their compounds, so one that has been made can seem unstable, most of all where that element is among its competing phases.", "A non-collinear magnetic order, of which none was calculated, may be lower.", "r²SCAN can give a metal moments that are too large, or that the real one lacks, and can choose the wrong order."], "caution": "The crystal's structure or ground state is in some doubt; see the notes after the results.", "values": {"is_altermagnet": false, "largest_spin_moment_within_a_sphere_μB": 1.72}, "structure": {"cell": {"a": 10.184, "b": 3.45, "c": 5.452, "beta": 105.65}, "sites": [["Y", "4i", 0.3918, 0, 0.6898], ["Fe", "4i", 0.1562, 0, 0.891], ["C", "2a", 0, 0, 0], ["C", "4i", 0.292, 0, 0.2257]], "relaxed_in": "r²SCAN", "starting_structure": "a calculated one, made by putting other elements into a structure from the Materials Project or the Crystallography Open Database and relaxing it with the learned potential PET-OMat"}, "ground_state": {"method": "r²SCAN", "program": "dft", "energy_above_hull_meV_per_atom": 103, "magnetic_order": "antiferromagnetic"}, "notes_on_the_results": {"notes": ["It isn't an altermagnet, since a translation takes one spin's atoms to the other's, which makes the two spins' bands the same at every k-point. None of the orders that were searched is one.", "The remaining notes are on the crystal's structure and ground state.", "In its magnetic order, a distortion shifts atoms by up to 0.02 Å, which is averaged out in the structure that is given."]}}